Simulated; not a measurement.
{"formula": "CsRbSrF4", "space_group": "I4mm", "property": "spin–orbit splittings at the band edges", "method": {"name": "r²SCAN with spin–orbit coupling", "program": "dft", "known_error": "In our tests on 11 semiconductors with no atom heavier than tellurium, r²SCAN's split-off energies were typically 5% under the measured ones (in Carrier and Wei, arXiv:cond-mat/0403409), while its gaps are usually too narrow, and its spin splittings have had only one test against measurement (Sakano et al., arXiv:1205.3005)."}, "notes": ["The bands, and so the gap, were made self-consistent with spin–orbit coupling, with no atom moved.", "Coordinates of k are in the reciprocal axes of the conventional cell.", "The remaining notes are on the crystal's structure and ground state.", "The gap of a halide in r²SCAN is typically 25 to 35% too narrow, by our tests."], "values": {"r²SCAN_gap_without_the_coupling_eV": 6.32, "r²SCAN_gap_with_the_coupling_eV": 6.31, "valence_top_at": "near k = (0.13, 0.02, 0.02)", "conduction_bottom_at": "Γ", "valence_spin_splitting_meV": 6, "valence_spin_splitting_coefficient_α_eV_Å": "under 0.05", "conduction_spin_splitting_meV": 0, "conduction_spin_splitting_coefficient_α_eV_Å": "under 0.05"}, "structure": {"cell": {"a": 4.711, "c": 14.573}, "sites": [["Cs", "2a", 0, 0, 0], ["Rb", "2a", 0, 0, 0.2939], ["Sr", "2a", 0, 0, 0.648], ["F", "2a", 0, 0, 0.4823], ["F", "2a", 0, 0, 0.8106], ["F", "4b", 0, 0.5, 0.1538]], "relaxed_in": "r²SCAN", "starting_structure": "a calculated one from the Alexandria database"}, "ground_state": {"method": "r²SCAN", "program": "dft", "energy_above_hull_meV_per_atom": 47, "magnetic_order": "none"}, "notes_on_the_results": {"notes": ["Without the coupling, neither edge is a threefold level that lies clear of the other bands, so no split-off energy is given.", "Spins at the valence edge: the band's two branches lie 6.0 meV apart. The edge lies 0.169 Å⁻¹ from Γ, where time reversal makes them meet, and 1.9 meV higher than the band there. Near Γ they have no splitting that is linear in k, or one with a coefficient under 0.05 eV Å. The fit gives about 0.020, which is too small to be resolved here.", "Spins at the conduction edge: the band's two branches lie within 1 meV of each other. Near Γ they have no splitting that is linear in k, or one with a coefficient under 0.05 eV Å. The fit gives about 0.011, which is too small to be resolved here."]}, "run_times": {"this_property": ["r²SCAN+SOC single point with band energies (7 atoms, 75 k-points, with a search for the band edges over many further k-points): 17 s on 16 vCPUs (Intel Xeon)."]}}